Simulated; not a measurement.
{"formula": "FePd6Au3", "space_group": "P2_1/m", "property": "orbital make-up of the electronic states", "method": {"name": "r²SCAN, with Löwdin's projections of the states", "program": "our DFT code", "known_error": "In our tests on 61 crystals, our DFT code and VASP agreed within 0.05 eV on a centre and 1 point on a share nine times in ten, but another choice of orbitals often changes a share by 10 to 60% of itself, and typically moves a centre by 0.1 eV, or by 0.3 for an early metal's d and 0.7 for a metal's p."}, "notes": ["Our DFT code projects the states on free atoms' orbitals, made orthogonal by Löwdin's method, and our own script averages over energy, so counts and shares are approximate.", "A shell's centre is the mean energy of the middle 80% of its filled states, over all its element's atoms, and its marks are the means around their 10% and 90% points. Its count includes its share of the bonds, so a formally empty shell has one too.", "Energies are from the Fermi level, and states are counted down to −12 eV. A shell may have gaps between its marks, so its centre is a mean and needn't be a level. Weight in a distant band can pull a mark far out, and the centre too.", "Densities of states are of both spins, and are converged to about 5%, except beside narrow peaks and in dips. Those at the Fermi level are averaged over about 0.1 eV, so beside a steep edge they take in its tail.", "The rest of the states lies in shells that aren't named, such as most elements' outer s, or in no orbital, as between the atoms. Most metals' empty p shells aren't projected on, so their neighbours' counts and shares take in part of that weight.", "These states are calculated without spin–orbit coupling, which would split Au 5d.", "The remaining notes are on the crystal's structure and ground state.", "r²SCAN puts the magnetic metals Cr, Fe and Co too low in energy beside many of their compounds, so one that has been made can seem unstable, most of all where that element is among its competing phases.", "r²SCAN can give a metal moments that are too large, or that the real one lacks, and can choose the wrong order."], "structure": {"cell": {"a": 8.691, "b": 4.008, "c": 8.901, "beta": 92.1}, "sites": [["Fe", "2e", 0.0571, 0.25, 0.3855], ["Pd", "2e", 0.1289, 0.25, 0.6796], ["Pd", "2e", 0.3407, 0.25, 0.3014], ["Pd", "2e", 0.5515, 0.25, 0.8999], ["Pd", "2e", 0.7757, 0.25, 0.5065], ["Pd", "2e", 0.8506, 0.25, 0.8014], ["Pd", "2e", 0.9533, 0.25, 0.1078], ["Au", "2e", 0.2469, 0.25, 0.9957], ["Au", "2e", 0.4482, 0.25, 0.5975], ["Au", "2e", 0.6538, 0.25, 0.207]], "relaxed_in": "r²SCAN", "starting_structure": "a guess, made by putting other elements into another crystal's structure, and relaxing or resizing it with learned potentials"}, "values": {"filled_shells": {"Fe 3d": {"electrons_per_atom": 6.3, "centre_eV": -4.14, "lower_mark_eV": -5.6, "upper_mark_eV": -1.4}, "Pd 4d": {"electrons_per_atom": 9.4, "centre_eV": -2.52, "lower_mark_eV": -4.9, "upper_mark_eV": -0.7}, "Au 5d": {"electrons_per_atom": 9.7, "centre_eV": -4.1, "lower_mark_eV": -5.8, "upper_mark_eV": -1.6}}, "states_at_the_fermi_level_per_eV_per_atom": 0.54, "mean_states_per_eV_per_atom_in_ranges_from_the_fermi_level": {"−1.5 to 0 eV": 1.4, "−0.3 to 0 eV": 0.64, "0 to 0.3 eV": 0.51, "0 to 1.5 eV": 0.52}, "shares_at_the_fermi_level_percent": {"Pd 4d": 58, "Fe 3d": 11, "Au 5d": 9, "the rest": 22}, "states_at_the_fermi_level_per_eV_per_atom_of_its_element": {"Fe 3d": 0.59, "Pd 4d": 0.52, "Au 5d": 0.17}}, "ground_state": {"method": "r²SCAN", "program": "our DFT code", "energy_above_hull_meV_per_atom": 6, "magnetic_order": "ferromagnetic"}, "notes_on_the_results": {"notes": ["Within 1.5 eV of the Fermi level the density of states, per eV and atom and averaged over about 0.1 eV, is highest (1.91) at −1.15 eV. Within 1.5 eV of the Fermi level it is lowest (0.31) at the upper end of that range."]}, "run_times": {"this_property": ["Our DFT code, r²SCAN single point with density of states (20 atoms, 144 k-points, 1,024-point k-mesh for the density of states, spin-polarised): 17 min on 16 vCPUs (Intel Xeon)."]}}